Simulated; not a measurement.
{"formula": "SrNiGe2", "space_group": "Cmcm", "property": "surface energy and work function", "of": {"face": "(1 1 0)", "termination": "Sr, with Ge at 0.61 Å beneath it as cut"}, "method": {"name": "r²SCAN on a slab", "program": "dft", "known_error": "In our r²SCAN tests, work functions were 0.2 eV too low on average and up to 0.7 (37 faces of 16 crystals), and five elements' mean surface energies within 21% of measurement; compounds' are untested."}, "notes": ["The slab has no spin, so any moment that Ni would take up at the face is left out.", "The surface stress is rough: in our test on one face of a metal, it went from 0.8 to 1.9 N/m with the mesh and the thickness.", "The cut breaks 21.6 Sr–Ge (3.23 to 3.40 Å), 10.8 Sr–Ni (3.29 Å) and 5.4 Ni–Ge (2.50 Å) bonds per nm², for the two new faces together.", "The slab is bare and stoichiometric. A learned potential (PET-OMat) chose its cut and starting positions, from which r²SCAN relaxed it. A reconstruction may have been missed, and no other thickness was tried."], "structure": {"cell": {"a": 4.402, "b": 17.165, "c": 4.179}, "sites": [["Sr", "4c", 0, 0.1077, 0.25], ["Ni", "4c", 0, 0.3178, 0.25], ["Ge", "4c", 0, 0.4565, 0.25], ["Ge", "4c", 0, 0.7493, 0.25]], "relaxed_in": "r²SCAN", "starting_structure": "a calculated one from the Materials Project", "slab": {"atoms": 24, "thickness_A": 12.8, "surface_cell": {"a": 4.18, "b": 8.86, "gamma": 90.0}}}, "values": {"surface_energy_J_per_m2": 0.87, "work_function_eV": 2.72, "tensile_surface_stress_averaged_over_directions_N_per_m": 1.2, "outer_atoms_move_out_from_slab_middle_A": {"Sr": -0.1}}, "ground_state": {"method": "r²SCAN", "program": "dft", "energy_above_hull_meV_per_atom": 0, "magnetic_order": "none"}, "run_times": {"this_property": ["The learned potential PET-OMat, first guess at the structure, which DFT may not use (8 atoms): 14 s on 4 vCPUs (AMD EPYC).", "The learned potential PET-OMat, screening and relaxations of candidate slabs, 3 runs (at most 112 atoms): from 19 s (1 face) to 2.8 min (13 faces) on 16 vCPUs (Intel Xeon), summing to 3.6 min.", "r²SCAN relaxation in a fixed cell, 3 runs (cell with vacuum): from 31 s (24 atoms, 45 k-points, 4 steps) to 54 s (24 atoms, 45 k-points, 5 steps) on 16 vCPUs (AMD EPYC), summing to 2.2 min.", "r²SCAN single point, 6 runs: from 18 s (8 atoms, 1,456 k-points) to 77 s (32 atoms, 81 k-points, cell with vacuum) on 16 vCPUs (AMD EPYC), summing to 4.0 min.", "Together these used 2.6 vCPU-hours.", "These runs were for 3 cuts of its faces together."]}}